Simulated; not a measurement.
{"material": "amorphous Co₈₂B₁₃Fe₅", "nominal_atomic_percent": {"B": 13.0, "Co": 82.0, "Fe": 5.0}, "how_its_cells_were_made": "The learned potential PET-OMat-S 1.0 cooled 4 melts of about 100 atoms (starting temperature 2600 to 2700 K) at 70 to 74 K/ps, with its pressure corrected to DFT's, to 45% of their starting temperature, and then to 300 K in a few ps. VASP, in r²SCAN at one k-point, with collinear spin from a ferromagnetic start, then relaxed each glass's atoms and volume at 0 K. So fast a quench leaves more disorder than a real glass has, and the composition may really crystallise or unmix.", "cell": "Number 3 of 4. One cell's values scatter about the glass's.", "atoms_in_the_cell": {"B": 13, "Co": 81, "Fe": 5}, "structure": {"method": "A learned potential's quench, relaxed in r²SCAN by VASP.", "cubic_cell_side_angstrom": 10.056, "positions_angstrom": {"B": [[6.14, 0.92, 9.04], [7.68, 8.09, 9.88], [9.02, 2.1, 7.59], [0.98, 4.77, 7.76], [1.21, 8.69, 8.34], [8.49, 3.08, 4.73], [2.6, 0.24, 0.67], [2.04, 7.85, 6.91], [5.07, 6.77, 6.08], [6.85, 1.34, 2.68], [8.29, 7.24, 5.79], [7.46, 0.12, 5.24], [2.36, 7.81, 2.37]], "Co": [[4.32, 2.52, 5.19], [4.23, 4.56, 8.81], [0.11, 8.76, 3.27], [3.75, 6.74, 9.86], [5.76, 8.46, 9.77], [1.95, 6.03, 0.98], [2.76, 3.81, 7.07], [7.63, 4.15, 0.51], [6.5, 8.27, 5.65], [9.57, 0.05, 7.82], [7.33, 0.83, 7.1], [5.34, 0.32, 5.6], [3.16, 0.31, 4.84], [4.27, 4.41, 3.48], [9.82, 3.5, 1.14], [9.94, 6.81, 4.66], [9.19, 5.73, 7.08], [6.92, 5.89, 6.42], [7.76, 8.24, 7.69], [5.73, 5.62, 0.41], [0.13, 7.35, 1.65], [3.37, 1.05, 7.16], [0.25, 2.91, 3.68], [9.26, 1.49, 5.69], [4.86, 4.62, 6.28], [7.86, 10.03, 9.44], [2.73, 2.25, 3.32], [5.47, 2.73, 9.97], [1.71, 0.44, 9.02], [1.59, 1.99, 1.17], [8.08, 1.65, 1.09], [1.85, 8.44, 0.39], [9.5, 5.32, 2.63], [3.94, 8.46, 6.22], [3.91, 1.67, 1.37], [1.75, 4.14, 2.3], [0.87, 0.62, 4.17], [9.03, 9.09, 5.29], [3.12, 2.47, 9.2], [4.03, 6.4, 2.29], [5.78, 3.01, 2.19], [4.07, 8.87, 1.31], [4.82, 0.89, 3.3], [9.81, 5.62, 0.01], [1.6, 4.13, 9.58], [8.0, 6.63, 1.19], [2.37, 9.85, 2.61], [7.54, 2.37, 8.92], [6.47, 4.4, 8.32], [6.31, 4.05, 4.59], [6.02, 0.34, 1.14], [3.75, 4.14, 1.06], [4.25, 0.45, 9.44], [1.96, 8.26, 4.72], [9.28, 3.93, 8.56], [8.05, 3.28, 2.82], [10.05, 7.84, 6.95], [5.99, 7.67, 2.02], [1.41, 6.62, 8.66], [1.83, 2.15, 5.55], [7.98, 7.4, 3.5], [2.31, 4.26, 4.71], [1.01, 2.26, 7.67], [8.34, 5.14, 4.65], [8.12, 9.05, 1.61], [5.32, 2.29, 7.51], [9.61, 8.16, 9.51], [5.8, 6.45, 4.22], [4.32, 8.5, 3.73], [8.75, 0.81, 3.33], [6.83, 1.86, 4.6], [3.52, 6.37, 4.83], [1.46, 5.97, 6.14], [7.69, 3.4, 6.56], [1.44, 9.89, 6.5], [5.54, 9.49, 7.71], [6.73, 5.25, 2.54], [1.67, 6.22, 3.39], [3.31, 8.61, 8.48], [9.82, 1.79, 9.59], [6.68, 9.49, 3.52]], "Fe": [[0.11, 3.85, 5.95], [0.17, 0.05, 1.18], [3.39, 6.24, 7.38], [7.78, 6.18, 8.95], [5.54, 6.83, 8.1]]}}, "density": {"method": "The volume that VASP's r²SCAN gave after the learned potential's quench.", "known_error": "Against 31 measured amorphous metals it was 3% high on average, and its root-mean-square error in a change was 9%.", "g_per_cm3": 8.48}}